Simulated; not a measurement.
{"step": "SiH3Br* → SiH2Br* + H*", "face": "Mo(110)", "about": "Part of a network of reactions for the thermal atomic layer deposition of Mo on itself. The slab was cut from the crystal at rev-vdW-DF2's lattice (a = 3.149 Å), and is 6.7 Å thick, with its lowest 50% of atoms held. In rev-vdW-DF2's tests of this slab with Cl, CO and an adatom, a finer k-mesh than the energies' moved an energy of adsorption by up to 0.03 eV (1.5%), a wider cell (where the site was the same) by 0.02 eV (0.8%), and more held layers by 0.02 eV (0.9%), where the percentages are of those energies' mean size. ", "method": "Plane-wave PAW DFT in our DFT code. rev-vdW-DF2 made the structures and vibrations, from starts that learned potentials proposed, and r²SCAN+rVV10, optB88-vdW and RPBE are single points on those structures. optB88-vdW is close kin to rev-vdW-DF2, so their agreement shows little, and RPBE has no dispersion, so it binds large fragments too weakly. A star marks what is adsorbed. Each fragment is alone in its cell on a clean face, where a film that grows is crowded and rough. Energies are electronic, with no zero-point energy unless they say so. The slab is Mo64, with its lowest 32 atoms held, in a cell of 1.12 nm² by 27.5 Å, with a dipole correction. Its k-mesh is 2×2 shifted for structures and 3×3 for energies, which are extrapolated from a Gaussian smearing of 0.2 eV. Each energy had a search for lower electronic states. rev-vdW-DF2's also tested for a magnet, and the other methods have spin only where it found one. Wavenumbers are with the slab held still, so by the reduced mass the stretch of a bond to one of its atoms is too low, by up to about half where that atom is much the lighter. Reactants and products are each at their lowest found, and apart, from runs that aren't among those timed here. For a metal complex that any cycle doses, a whole silane, H2, O2, O3 and N2O, that is only among the forms in which it lands from the gas. Free molecules and solids were relaxed in rev-vdW-DF2 too, in cells and meshes of their own, and each method has one cutoff for them and the slab. Atoms count as bonded within 1.22 times the sum of their covalent radii plus 0.1 Å, and hollows of different stacking aren't told apart.", "search": "The learned potential PET-MAD began 18 scans and 40 guesses with the bonds half made, and refined the lowest, which it also tried at 24 other places. Another learned potential climbed from 32 copies of the lowest tops. A second search began from a low pose of SiH3Br* that DFT had relaxed. DFT tried 2 of the lowest paths, and a lower one may exist. Moves between sites and conformers are taken to be faster than the step. One calculator jumped between all these structures, which is the likely cause of any warning on its trajectory's energy.", "known_errors": ["Against 15 barriers of small molecules on Ru, Rh, Ir and NiAl, derived from measurements (three are those of functionals that match molecular beams, one of them RPBE), the mean absolute error was 0.41 eV (46% of the mean size) in rev-vdW-DF2, 0.50 (55%) in r²SCAN+rVV10, 0.35 (39%) in optB88-vdW and 0.16 (18%) in RPBE. On average rev-vdW-DF2 put the 7 from the gas 0.56 eV (77%) too low, the 5 splittings on the surface 0.29 eV (31%) too low and the 3 recombinations 0.28 eV (22%) too high. In rev-vdW-DF2, 29 differences between them of over 0.2 eV (0.87 on average) were 58% off, and 86% had the right sign. So rev-vdW-DF2 missed our pass mark (0.2 eV and 25%, with differences under 50% off and 85% right in sign). RPBE met it. Trends between faces are barely tested. No measured case had a halogen, a precursor or a large ligand, or was on Mo or a silicide.", "A random 162 steps were searched again on PET-MAD alone, about three times as hard and from another seed. In rev-vdW-DF2 its top was over 0.1 eV lower (about 14% of a typical barrier) in 24, and that much higher in 11. Only 10 of the lower ones were converged saddles that lead to the products, and those were at most 0.5 eV lower.", "As a test of the program alone, VASP made r²SCAN+rVV10 single points on the same structures for 1099 steps of smaller fragments without spin. Its barriers differed from our DFT code's by a mean 0.004 eV (0.6% of their mean size), and by at most 0.03."], "outcome": "In DFT a rough band between a minimum of the reactants and one of the products showed no saddle above both, so the top is the highest minimum on it.", "top_above_the_reactants_eV": {"rev-vdW-DF2": 0.0, "r²SCAN+rVV10": 0.0, "optB88-vdW": 0.0, "RPBE": 0.0, "range": "0.00 eV, of values near zero (0.00 eV without RPBE)"}, "top_above_the_free_molecule_eV": {"rev-vdW-DF2": -2.54, "r²SCAN+rVV10": -2.87, "optB88-vdW": -2.37, "RPBE": -1.83, "range": "1.04 eV, 43% of their mean size (0.50 eV without RPBE)", "signs": "agree"}, "reaction_energy_eV": {"rev-vdW-DF2": -0.41, "r²SCAN+rVV10": -0.43, "optB88-vdW": -0.42, "RPBE": -0.41, "range": "0.02 eV, 5% of their mean size (0.02 eV without RPBE)", "signs": "agree"}, "rates": {"about": "By transition-state theory, at kT/h over the highest in free energy of the top and the two sides, with no tunnelling, diffusion or count of equivalent paths. Where two fragments meet, a constant is per site, and is to be multiplied by both coverages. The adsorbate's atoms vibrate harmonically on a rigid slab, with imaginary modes and those under 50 cm⁻¹ raised to that, which understates the entropy of what is loosely bound.", "°C": [200, 300, 400], "forward": {"rev-vdW-DF2_zero_point_change_to_the_top_eV": 0.0, "rev-vdW-DF2_prefactor_over_the_top_at_300_°C_per_s": "1.2e+13", "log10_rate_constant_per_s": {"rev-vdW-DF2": [13.0, 13.1, 13.1], "r²SCAN+rVV10": [13.0, 13.1, 13.1], "optB88-vdW": [13.0, 13.1, 13.1], "RPBE": [13.0, 13.1, 13.1], "range": [0.0, 0.0, 0.0], "range_without_RPBE": [0.0, 0.0, 0.0]}}, "backward": {"rev-vdW-DF2_zero_point_change_to_the_top_eV": 0.0, "rev-vdW-DF2_prefactor_over_the_top_at_300_°C_per_s": "1.7e+13", "log10_rate_constant_per_s": {"rev-vdW-DF2": [8.7, 9.6, 10.2], "r²SCAN+rVV10": [8.5, 9.4, 10.0], "optB88-vdW": [8.6, 9.5, 10.2], "RPBE": [8.7, 9.6, 10.2], "range": [0.2, 0.2, 0.2], "range_without_RPBE": [0.2, 0.2, 0.2]}}, "from_the_gas": {"about": "Of an ideal gas that is trapped at every collision, and then either leaves or takes this step, on 15 sites a nm².", "collisions_per_site_and_s_at_10_Pa": [7700.0, 7000.0, 6400.0], "log10_chance_per_collision": {"rev-vdW-DF2": [0.0, 0.0, 0.0], "r²SCAN+rVV10": [0.0, 0.0, 0.0], "optB88-vdW": [0.0, 0.0, 0.0], "RPBE": [0.0, 0.0, 0.0], "range": [0.0, 0.0, 0.0], "range_without_RPBE": [0.0, 0.0, 0.0]}}}, "in_rev-vdW-DF2": {"apart": {"SiH3Br*": "Si to 3 Mo; H to 1 Mo (×3)", "H*": "H to 3 Mo", "SiH2Br*": "Si to 3 Mo; H to 1 Mo (×2)"}, "along_the_path": {"before": {"eV_against_the_top_on_the_structures_mesh": 0.0, "parting_Si1–H4_Å": 1.77, "bonded": "Si to 3 Mo; H to 1 Mo (×3)"}, "top": {"eV_against_the_top_on_the_structures_mesh": 0.0, "parting_Si1–H4_Å": 1.77, "bonded": "Si to 3 Mo; H to 1 Mo (×3)"}, "after": {"eV_against_the_top_on_the_structures_mesh": -0.44, "parting_Si1–H4_Å": 3.24, "bonded": "Si to 3 Mo; H to 1 Mo (×2); H to 3 Mo"}}, "at_the_top": {"bonds_to_the_slab_Å": {"Si1–Mo(s)": [2.5, 2.5, 2.61], "H2–Mo(s)": [1.87], "H3–Mo(s)": [1.82], "H4–Mo(s)": [1.82]}, "own_bonds_Å": {"Si1–H2": 1.69, "Si1–H3": 1.76, "Si1–H4": 1.77, "Si1–Br5": 2.24}, "bader_charge_e": -0.72, "bader_charges_e": {"Si1": 1.4, "H2": -0.54, "H3": -0.47, "H4": -0.46, "Br5": -0.64}, "work_function_eV": {"clean": 4.84, "with_it": 4.99}, "d_band_centre_of_the_bonded_atoms_when_clean_eV": -0.21, "largest_move_of_a_slab_atom_Å": 0.13, "wavenumbers_cm-1": "19 39 140 216 223 297 339 485 620 839 920 1115 1395 1544 1558", "structure_Å": "Si1 0.00 0.00 1.89; H2 1.38 -0.98 1.91; H3 -1.06 -1.41 1.80; H4 1.00 1.46 1.79; Br5 -0.25 0.19 4.10; Mo(s) -1.36 -1.01 0.05; Mo(s) 1.51 -1.07 0.04; Mo(s) 0.49 1.62 0.05"}}, "doubts": ["Some of these results are doubtful; see the notes after them."], "notes_on_the_results": {"doubts": ["On PET-MAD the molecule broke as it landed in 39 of 40 tries, so it probably also has a faster way to split than this one."]}, "run_times": ["a search for a fragment's poses with the learned potential PET-MAD (69 atoms): 122 s on 16 vCPUs (AMD EPYC).", "a search for a step's saddles with the learned potential PET-MAD, 2 runs (69 atoms): 634 to 665 s each on 16 vCPUs (AMD EPYC).", "rev-vdW-DF2 search for a saddle and its ends in our DFT code, with the learned potential PET-MAD choosing the steps, 3 runs (69 atoms): 674 to 2,189 s each on 16 vCPUs (AMD EPYC, Intel Xeon).", "rev-vdW-DF2 relaxation of a slab in our DFT code (64 atoms): 29 s on 16 vCPUs (AMD EPYC).", "rev-vdW-DF2 single point on a slab in our DFT code, with a search for lower electronic states, 3 runs (64 to 69 atoms): 26 to 530 s each on 16 vCPUs (AMD EPYC, Intel Xeon).", "r²SCAN+rVV10 single point on a slab in our DFT code, with a search for lower electronic states, 2 runs (64 to 69 atoms): 130 to 498 s each on 16 vCPUs (AMD EPYC, Intel Xeon).", "optB88-vdW single point on a slab in our DFT code, with a search for lower electronic states, 2 runs (64 to 69 atoms): 47 to 62 s each on 16 vCPUs (AMD EPYC).", "RPBE single point on a slab in our DFT code, with a search for lower electronic states, 2 runs (64 to 69 atoms): 35 to 82 s each on 16 vCPUs (AMD EPYC, Intel Xeon).", "searches for saddles and their ends with a learned potential, and not DFT (69 atoms): 43 s on one shared H100.", "rev-vdW-DF2 relaxation of a held top in our DFT code, with the learned potential PET-MAD choosing the steps (69 atoms): 47 s on 16 vCPUs (AMD EPYC).", "rev-vdW-DF2 force constants of an adsorbate by finite differences in our DFT code (69 atoms): 431 s on 16 vCPUs (AMD EPYC)."]}